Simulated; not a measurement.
{"formula": "SrAg2V4O12", "space_group": "P4/nbm", "property": "Seebeck coefficient against doping and temperature", "of": {"carriers": "electrons"}, "method": {"name": "Boltzmann equation at a constant relaxation time, on r²SCAN's bands with spin–orbit coupling", "program": "The DFT code and BoltzTraP2 26.3.1", "known_error": "In our only tests with gaps over 1 eV in r²SCAN, on three oxides and TiCoSb, whose gaps reach 2.2 eV, it fell short of all 14 measured coefficients, typically by a third. Our checks add no k-points between the lines that a note describes, so a value can occasionally be off by several times what they show, above all where many bands cross near an edge, as in a supercell."}, "notes": ["Each mass is that of one parabolic band with as many electrons and the same conductivity or Seebeck coefficient.", "The values without an axis are for grains of all orientations side by side.", "While one sign of carrier conducts, the coefficient depends on how the relaxation time changes with energy, and not on its length. The second set of values has scattering in proportion to the density of states, which in doped crystals missed measurements by more, nearly always falling short, and sometimes had the wrong sign.", "The highest power factor is sought among the dopings of 10¹⁷ to 10²¹ per cm³ that give the coefficient the carriers' own sign, and leave the Fermi level within 0.5 eV of the gap.", "Doping only moves the Fermi level in the static crystal's bands, which is crude at 10²¹ per cm³. Phonon drag and polarons are left out, and whether the crystal can be so doped or so heated isn't calculated.", "The remaining notes are on the crystal's structure and ground state.", "r²SCAN puts Cu's and Ag's filled d levels too high, so such a compound's gap is typically 0.8 to 1.5 eV too narrow, and can close."], "caution": "Some of these results are doubtful; see the notes after them.", "values": {"net_doping_per_cm3": [1e+18, 1e+19, 1e+20, 1e+21], "seebeck_coefficient_microvolt_per_K": {"300 K": [-754, -556, -357, -158], "600 K": [-811, -613, -414, -216], "900 K": [-838, -640, -441, -242]}, "seebeck_coefficient_with_scattering_by_density_of_states_microvolt_per_K": {"300 K": [-726, -528, -330, -132], "600 K": [-796, -598, -400, -203], "900 K": [-830, -632, -434, -236]}, "seebeck_coefficient_by_axis_microvolt_per_K": {"a": {"300 K": [null, null, null, null], "600 K": [null, null, null, null], "900 K": [null, null, null, null]}, "c": {"300 K": [-743, -544, -346, -145], "600 K": [-799, -601, -402, -204], "900 K": [-829, -630, -432, -233]}}, "conductivity_over_relaxation_time_1e18_per_ohm_m_s": {"300 K": [null, null, null, null], "600 K": [null, null, null, null], "900 K": [null, null, null, null]}, "conductivity_over_relaxation_time_by_axis_1e18_per_ohm_m_s": {"a": {"300 K": [null, null, null, null], "600 K": [null, null, null, null], "900 K": [null, null, null, null]}, "c": {"300 K": [0.0037, 0.037, 0.36, 3.0], "600 K": [0.0019, 0.019, 0.18, 1.6], "900 K": [0.0013, 0.012, 0.12, 1.1]}}, "fermi_level_above_the_conduction_band_bottom_eV": {"300 K": [-0.18, -0.12, -0.06, 0.0], "600 K": [-0.41, -0.29, -0.18, -0.05], "900 K": [-0.66, -0.48, -0.3, -0.12]}, "conductivity_mass_in_electron_masses": {"300 K": [null, null, null, null], "600 K": [null, null, null, null], "900 K": [null, null, null, null]}, "seebeck_mass_in_electron_masses": {"300 K": [7.5, 7.5, 7.4, 6.6], "600 K": [5.9, 5.9, 5.8, 5.5], "900 K": [4.8, 4.8, 4.8, 4.6]}, "highest_power_factor_over_relaxation_time_1e10_W_per_m_K2_s": {"300 K": null, "600 K": null, "900 K": null}, "doping_at_that_power_factor_per_cm3": {"300 K": null, "600 K": null, "900 K": null}, "seebeck_coefficient_at_that_power_factor_microvolt_per_K": {"300 K": null, "600 K": null, "900 K": null}, "gap_of_these_bands_eV": 2.15}, "structure": {"origin_choice": 2, "cell": {"a": 10.543, "c": 4.976}, "sites": [["Ag", "4e", 0, 0, 0], ["Sr", "2a", 0.25, 0.25, 0], ["V", "8l", 0.5332, 0.25, 0.5], ["O", "8m", 0.1336, 0.8664, 0.3458], ["O", "16n", 0.0529, 0.1796, 0.2652]], "relaxed_in": "r²SCAN", "starting_structure": "a calculated one from the Materials Project"}, "ground_state": {"method": "r²SCAN", "program": "dft", "energy_above_hull_meV_per_atom": 0, "magnetic_order": "none"}, "notes_on_the_results": {"notes": ["The electrons are so heavy that they may hop rather than move in bands, which the calculation assumes.", "The bands have a gap of 2.15 eV, against a gap of 2.18 eV without spin–orbit coupling.", "Within 0.3 eV of their bottom, the conduction bands have minima at Z (one valley), at Γ (one valley, 0.01 eV higher), at R (one valley, 0.03 eV higher), at Z (one valley, 0.07 eV higher) and further off at other points. Valleys with a barrier of under 15 meV between them count as one. Where two bands cross, the interpolation can make the crossing look like a valley.", "The sums count the calculated bands' states within 1.2 eV of the band edges, with BoltzTraP2's limit on the Fermi function's argument (fd._FD_XMAX) set to 60. For the second set, our script finds the mean squared velocity at each energy in bins of 0.005 meV, on up to eight randomly shifted k-meshes.", "BoltzTraP2 interpolated the bands from 65 k-points that symmetry leaves distinct, and misses further points near the edges by about 1 meV. The crystal's lattice planes lie up to 10.5 Å apart, so each k-point near a band edge was put on a line of 12 across the zone, at right angles to those planes. As a check, the sums were repeated with lines of half as many, with other random shifts. That changes the given tables of Seebeck coefficients and conductivities by 4% or less, with a coefficient's size taken as at least 86 μV/K and at most 500. Any that it changes by over 5%, or doesn't give, is null, as is an axis's coefficient wherever its conductivity is. So is any mass or power factor that rests on one, or itself changes by over 10%, or whose best doping isn't settled."]}, "run_times": {"this_property": ["r²SCAN+SOC single point with band energies, 2 runs (38 atoms, 24 k-points): 45 s (bands at 15 k-points) and 73 s (bands at 24 k-points) on 16 vCPUs (Intel Xeon).", "r²SCAN+SOC single point with band energies (38 atoms, 24 k-points, bands at 56 k-points): 4.7 min on 16 vCPUs (Intel Xeon).", "BoltzTraP2, band interpolation and Boltzmann transport, 2 runs (38 atoms, 29 bands): 13 s (65 irreducible k-points) and 13 s (35 irreducible k-points) on 4 vCPUs (Intel Xeon).", "BoltzTraP2, band interpolation and search for valleys (38 atoms, 29 bands, 15 irreducible k-points): 2 s on 4 vCPUs (AMD EPYC).", "Together these used 1.8 vCPU-hours."]}}